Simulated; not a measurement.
{"material": "amorphous Zr₆₁Ta₃₃Nb₆ oxide", "nominal_atomic_percent": {"Nb": 1.88, "O": 68.7, "Ta": 10.33, "Zr": 19.09}, "how_its_cells_were_made": "The learned potential PET-MAD-S 1.6 cooled 6 melts of about 99 atoms (starting temperature 4100 to 4300 K) at 89 to 94 K/ps, with its pressure corrected to DFT's, to 45% of their starting temperature, and then to 300 K in a few ps. VASP, in r²SCAN+rVV10 without spin, then relaxed each glass's atoms and volume at 0 K. Springs kept the hot anions from pairing. So fast a quench leaves more disorder than a real glass has, and the composition may really crystallise or unmix.", "cells": 6, "density": {"method": "The volume that VASP's r²SCAN+rVV10 gave after the learned potential's quench.", "known_error": "It was 4% from the measured density (root mean square) in 45 oxide glasses and dense films.", "g_per_cm3": 6.31}, "thermal_conductivity": {"method": "Calculated by the harmonic theory of Allen and Feldman, in r²SCAN+rVV10 without spin, by our plane-wave PAW DFT code. That relaxed each cell's atoms again at its volume, to 0.003 eV/Å, and found its force constants by perturbation theory, at 500 eV and Γ. They were interpolated to 4×4×4 wavevectors, with the long-ranged forces of the Born charges. A mode's diffusivity sums its couplings to the others by the heat flux, and we gave that sum's delta function a Gaussian's standard deviation of 1.1 to 1.2 meV, which is four spacings of the lower half of the modes. The modes have Bose–Einstein statistics, and the structure is frozen at every temperature. Anharmonicity, the long free paths of sound waves, any electrons' heat and a film's interfaces are left out.", "known_error": "It usually reads low, and it failed its check on films. For about 55 bulk oxide glasses at room temperature, it gave a median 0.8 of the measured value, and 0.65 to 1.1 for eight in ten. About a quarter of those were measured as diffusivities, which we multiplied by our own heat capacities. For 19 oxide and nitride films the median was 0.8 too, but that range was 0.5 to 1.6, and it predicted the changes between one laboratory's films no better than assuming none. In–Zn and In–Ga–Zn oxides read 0.45 to 0.75, and no oxide of Hf or Zr could be checked. Other temperatures are nearly unchecked, and the cold values can be much lower still, as Si₃N₄'s was at 100 K.", "numerical_tests": "In tests on three to fourteen oxide cells each, other k-points, a higher cutoff or HSE06 moved the value at 300 K by under 2%. Twice the atoms moved Al₂O₃'s by 2%, and SiO₂'s by −1 ± 8%. VASP's force constants, with our own sum, agreed within 3% in two cells.", "cautions": ["Some of these results are doubtful; see the notes after them."], "at_300_k_w_per_m_k": 0.877, "its_standard_error_over_the_cells": 0.02, "by_cell_at_300_k_w_per_m_k": {"1": 0.97, "2": 0.865, "3": 0.814, "4": 0.87, "5": 0.873, "6": 0.87}, "thermal_diffusivity_at_300_k_mm2_per_s": 0.363, "by_temperature_w_per_m_k": {"100 K": 0.421, "150 K": 0.593, "200 K": 0.72, "250 K": 0.811, "300 K": 0.877, "400 K": 0.961, "500 K": 1.01, "600 K": 1.04}, "notes_on_the_results": {"cautions": ["In cell 2, some interpolated modes away from Γ are imaginary, and are left out."]}}, "minimum_thermal_conductivity": {"method": "Cahill and Pohl's formula, for comparison, with the speeds of sound from Voigt's averages of VASP's r²SCAN+rVV10 elastic constants. For those a learned potential proposed how the ions follow a strain.", "known_error": "For about 75 oxides and nitrides, the value at 300 K was a median 1.0 times the measured one, and 0.7 to 1.6 for eight in ten. Such cells' Young's moduli average about a fifth under the measured ones, so the speeds are probably a tenth low.", "longitudinal_and_transverse_speeds_km_per_s": [4.93, 2.65], "at_300_k_w_per_m_k": 0.93, "at_high_temperature_w_per_m_k": 1.0}, "thermodynamics": {"method": "Our harmonic sums over the same r²SCAN+rVV10 modes of our DFT code, at constant volume.", "known_error": "They weren't checked against measurements. They leave out anharmonicity, expansion, the glass transition and the configurational entropy.", "heat_capacity_j_per_g_k": {"100 K": 0.154, "150 K": 0.236, "200 K": 0.3, "250 K": 0.347, "300 K": 0.382, "400 K": 0.428, "500 K": 0.453, "600 K": 0.469}, "vibrational_entropy_at_300_k_j_per_k_and_mole_of_atoms": 19.3, "zero_point_energy_mev_per_atom": 69.9}, "vibrations": {"method": "Our sums over the same harmonic r²SCAN+rVV10 modes and Allen–Feldman diffusivities of our DFT code, with the cells pooled. A participation ratio is 1 where all atoms share a mode's energy equally.", "known_error": "They weren't checked against measurements. In four cells of various glasses, VASP's wavenumbers agreed within about 5 cm⁻¹ (root mean square). So small a cell describes the lowest band poorly, and overstates a localised mode's participation ratio.", "columns": ["per cent of the modes", "their mean diffusivity in mm²/s", "per cent of the conductivity at 300 K", "their mean participation ratio at Γ", "per cent of the infrared intensity at Γ, by the Born charges of every cell"], "by_wavenumber_per_cm": {"0 to 50": [1.6, 0.919, 5.5, 0.19, 0.1], "50 to 100": [6.7, 0.515, 12.6, 0.25, 0.7], "100 to 150": [8.4, 0.433, 13.0, 0.31, 1.5], "150 to 200": [9.0, 0.393, 12.3, 0.39, 3.2], "200 to 250": [9.2, 0.363, 11.1, 0.42, 6.0], "250 to 300": [8.5, 0.327, 8.9, 0.42, 9.2], "300 to 350": [7.8, 0.316, 7.4, 0.41, 11.8], "350 to 400": [7.1, 0.301, 6.0, 0.39, 11.5], "400 to 450": [7.1, 0.283, 5.3, 0.35, 10.3], "450 to 500": [6.6, 0.268, 4.3, 0.31, 10.7], "500 to 550": [5.9, 0.274, 3.6, 0.28, 8.9], "550 to 600": [4.5, 0.287, 2.6, 0.25, 6.1], "600 to 650": [4.3, 0.295, 2.3, 0.25, 6.7], "650 to 700": [3.2, 0.322, 1.7, 0.26, 4.1], "700 to 750": [2.5, 0.341, 1.3, 0.27, 2.8], "750 to 800": [2.6, 0.314, 1.1, 0.24, 2.3], "800 to 850": [1.9, 0.248, 0.5, 0.18, 1.8], "850 to 900": [1.7, 0.185, 0.3, 0.1, 1.3], "900 to 950": [1.1, 0.129, 0.1, 0.06, 1.0], "950 to 1000": [0.2, 0.017, 0.0, 0.04, 0.1]}}, "dielectric_response": {"method": "Perturbation theory in r²SCAN+rVV10 by our DFT code, on a shifted 2×2×2 mesh, with the ions' part from the harmonic modes at Γ. One soft mode can dominate that part in a cell, so these are medians over every cell.", "known_error": "These weren't themselves checked against measurements. In 356 oxide cells both constants were a median 2% above those of a method in VASP, whose static constant erred by about 25% against measured oxides. That one was 1.6 to 1.8 times too high for five of nine films with much La or Zr, and only 0.4 to 0.6 of the four highest measured constants, those of Nb₂O₅, SrTa₂O₆, LaLuO₃ and a bismuth borate.", "electronic_dielectric_constant": 4.57, "static_dielectric_constant": 22.5, "mean_born_charges_e": {"Nb": 5.67, "O": -2.54, "Ta": 6.02, "Zr": 5.33}}, "run_times": ["r²SCAN+rVV10 relaxation, perturbation theory with a field and Allen–Feldman sums in our DFT code, 6 runs (99 atoms): 470 to 636 s each on 16 vCPUs (AMD EPYC)."]}